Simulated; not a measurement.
{"material": "amorphous Y₀.₆Lu₀.₄O₁.₅ on GaP", "family": "amorphous insulators on silicon, germanium and other cubic channels", "design": {"channel": "GaP", "host": "Y", "guest": "Lu", "share": 0.4, "nitrogen": 0}, "what": "one periodic stack of amorphous Y₀.₆Lu₀.₄O₁.₅ and GaP(001), with two interfaces", "formula": "Ga48Lu18Y28O81P40", "method": "A stack is periodic, with two abrupt interfaces on GaP(001), and has no native oxide, interlayer, hydrogen or fixed charge. Both of the channel's faces end in Ga. The insulator has just enough extra anions to take the electrons of the faces' cut bonds. The insulator was melted and quenched between the faces by the learned potential PET-MAD, with every mass set to 25 u, under restraints that keep the channel whole, its back bonds free of anions, the anions apart and the film unpolarised. Then r²SCAN relaxed it for up to about eight steps at one k-point, with the channel's inner planes held, and lined up the two sides by the potentials at their atoms. The insulator's edges are medians over 6 cells of the glass alone, which PET-MAD quenched and r²SCAN relaxed. They are from PBE0 with 1/ε∞ of exact exchange, in one snapshot of PET-MAD's zero-point and 300 K vibrations. The channel's edges are HSE06's at r²SCAN's lattice, with the valence edge raised as spin–orbit coupling raises r²SCAN's. The code is our DFT code, but for the channel's lattice and spin–orbit shift and the glass's ε∞, which are VASP's.", "check_against_measurements": {"summary": "This method failed its check, against internal photoemission from one group on 12 channels and photoemission from seven groups on silicon. Between channels, a change in the insulator's conduction edge over the channel's valence edge was 0.68 eV off (root mean square), where 0.5 was allowed and predicting no change gives 0.70. A change of insulator was 0.69 eV off for electrons, against 0.64, and 0.87 for holes, against 0.92. Without silica, both were about twice as far off as predicting no change. Against internal photoemission, the conduction edges of insulators other than silica lay 0.5 eV too low on silicon, on average, and 0.5 eV too high on germanium. Barriers for holes were 0.7 eV too high on average, and Al₂O₃'s and HfO₂'s on silicon 0.9 to 2.3 eV too high. Nine of the alloy channels weren't compared, SiGe among them. The channel's gap, which the barrier for electrons subtracts, is unchecked, as are the density, the permittivity and the bonds.", "properties": {}}, "caveats": ["The potential feels no long-range field, and it sets where the ions near the interface end up, and so the interface's dipole. Melting eight pairs again in r²SCAN moved their mean barriers by up to 0.7 eV, and the standard errors leave that out.", "A stack has a gap if r²SCAN gives it over 0.3 eV at its one k-point. The others are averaged in, and the mean is unsound if they are the majority.", "By our own rule, a cell is partly crystallised if its cations' strongest Bragg peak is over half a perfect crystal's. Glassy ones have 0.15 to 0.4 of it, and some lie between.", "The hybrid's gaps of these glasses can miss those of real films by about 2 eV either way. Silica's is 9.9 eV against a measured 8.9 (Afanas'ev and Stesmans, 2000)."], "this_stack": {"electron_barrier_ev": 0.971, "hole_barrier_ev": 2.22, "r2scan_gap_at_one_k_point_ev": 2.228}, "mean_of_all_stacks": {"electron_barrier_ev": 1.122, "hole_barrier_ev": 2.069, "percent_with_a_gap": 100.0}, "partly_crystallised": false, "strongest_bragg_peak_of_the_cations": 0.219, "mean_atom_of_the_channel_faces": {"bonds_to_insulator_anions": 2.125, "bonds_to_insulator_cations": 0.0, "bonds_along_the_face": 0.0, "share_with_under_four_bonds": 0.062}, "largest_force_left_ev_angstrom": 0.58, "quench_ps": 13.8, "structure_from_learned_potential": {"lattice_angstrom": [[10.9, 0.0, 0.0], [0.0, 10.9, 0.0], [0.0, 0.0, 31.146]], "sites_fractional": [["Ga", 0.0443, 0.0239, 0.4397], ["Ga", 0.2411, 0.2546, 0.4386], ["Ga", 0.9815, 0.484, 0.433], ["Ga", 0.2552, 0.7726, 0.4391], ["Ga", 0.4881, 0.9923, 0.4463], ["Ga", 0.7689, 0.2765, 0.4226], ["Ga", 0.4632, 0.5124, 0.4481], ["Ga", 0.7105, 0.7277, 0.4373], ["P", 0.1205, 0.3742, 0.3916], ["P", 0.3758, 0.1259, 0.3988], ["P", 0.1272, 0.8801, 0.3932], ["P", 0.3626, 0.6282, 0.3953], ["P", 0.6037, 0.3803, 0.3972], ["P", 0.8783, 0.1143, 0.3958], ["P", 0.6137, 0.8772, 0.396], ["P", 0.8677, 0.6293, 0.3951], ["Ga", 0.9971, 0.2463, 0.3493], ["Ga", 0.2563, 0.004, 0.3506], ["Ga", 0.9974, 0.7495, 0.3505], ["Ga", 0.2472, 0.4997, 0.3498], ["Ga", 0.4974, 0.2467, 0.3514], ["Ga", 0.7463, 0.9948, 0.3513], ["Ga", 0.4962, 0.7494, 0.351], ["Ga", 0.7434, 0.4988, 0.3511], ["P", 0.125, 0.125, 0.3062], ["P", 0.375, 0.375, 0.3062], ["P", 0.125, 0.625, 0.3062], ["P", 0.375, 0.875, 0.3062], ["P", 0.625, 0.125, 0.3062], ["P", 0.875, 0.375, 0.3062], ["P", 0.625, 0.625, 0.3062], ["P", 0.875, 0.875, 0.3062], ["Ga", 0.0, 0.0, 0.2625], ["Ga", 0.25, 0.25, 0.2625], ["Ga", 0.0, 0.5, 0.2625], ["Ga", 0.25, 0.75, 0.2625], ["Ga", 0.5, 0.0, 0.2625], ["Ga", 0.75, 0.25, 0.2625], ["Ga", 0.5, 0.5, 0.2625], ["Ga", 0.75, 0.75, 0.2625], ["P", 0.125, 0.375, 0.2187], ["P", 0.375, 0.125, 0.2187], ["P", 0.125, 0.875, 0.2187], ["P", 0.375, 0.625, 0.2187], ["P", 0.625, 0.375, 0.2187], ["P", 0.875, 0.125, 0.2187], ["P", 0.625, 0.875, 0.2187], ["P", 0.875, 0.625, 0.2187], ["Ga", 0.0, 0.25, 0.175], ["Ga", 0.25, 0.0, 0.175], ["Ga", 0.0, 0.75, 0.175], ["Ga", 0.25, 0.5, 0.175], ["Ga", 0.5, 0.25, 0.175], ["Ga", 0.75, 0.0, 0.175], ["Ga", 0.5, 0.75, 0.175], ["Ga", 0.75, 0.5, 0.175], ["P", 0.125, 0.125, 0.1312], ["P", 0.375, 0.375, 0.1312], ["P", 0.125, 0.625, 0.1312], ["P", 0.375, 0.875, 0.1312], ["P", 0.625, 0.125, 0.1312], ["P", 0.875, 0.375, 0.1312], ["P", 0.625, 0.625, 0.1312], ["P", 0.875, 0.875, 0.1312], ["Ga", 0.9998, 0.0029, 0.0863], ["Ga", 0.2515, 0.2476, 0.0897], ["Ga", 0.9968, 0.5017, 0.0861], ["Ga", 0.2547, 0.7452, 0.0887], ["Ga", 0.497, 0.002, 0.0877], ["Ga", 0.7481, 0.2543, 0.0856], ["Ga", 0.5081, 0.4949, 0.0871], ["Ga", 0.7572, 0.7425, 0.0855], ["P", 0.1299, 0.3716, 0.0458], ["P", 0.3712, 0.1296, 0.0427], ["P", 0.1365, 0.8745, 0.0462], ["P", 0.3821, 0.6204, 0.046], ["P", 0.6303, 0.3785, 0.0362], ["P", 0.8771, 0.1394, 0.0403], ["P", 0.621, 0.8736, 0.0463], ["P", 0.8803, 0.6174, 0.037], ["Ga", 0.048, 0.23, 0.996], ["Ga", 0.2341, 0.0126, 0.9999], ["Ga", 0.0047, 0.7732, 0.0005], ["Ga", 0.2699, 0.4837, 0.0039], ["Ga", 0.4738, 0.2708, 0.9976], ["Ga", 0.7618, 0.9874, 0.0068], ["Ga", 0.506, 0.7403, 0.0021], ["Ga", 0.7227, 0.5198, 0.9792], ["O", 0.0251, 0.5361, 0.4879], ["O", 0.8806, 0.3469, 0.6356], ["O", 0.3809, 0.343, 0.8666], ["O", 0.6333, 0.8495, 0.8866], ["O", 0.4473, 0.0432, 0.6836], ["Y", 0.7611, 0.3404, 0.7588], ["Y", 0.9838, 0.5412, 0.6756], ["Y", 0.5065, 0.2024, 0.8326], ["O", 0.9995, 0.9421, 0.4888], ["O", 0.3266, 0.3813, 0.4673], ["O", 0.8991, 0.8807, 0.8938], ["O", 0.6027, 0.5261, 0.8514], ["Lu", 0.5366, 0.5124, 0.7819], ["Y", 0.0272, 0.4766, 0.9387], ["O", 0.3982, 0.066, 0.868], ["Y", 0.2329, 0.5238, 0.8296], ["O", 0.8709, 0.3659, 0.4562], ["Lu", 0.209, 0.6532, 0.6201], ["O", 0.7929, 0.581, 0.664], ["O", 0.0861, 0.1941, 0.6834], ["O", 0.2017, 0.7114, 0.4929], ["O", 0.1864, 0.5807, 0.9669], ["O", 0.6879, 0.806, 0.6378], ["Y", 0.9424, 0.54, 0.7861], ["O", 0.6179, 0.6526, 0.9687], ["O", 0.933, 0.0445, 0.8249], ["O", 0.2723, 0.8929, 0.76], ["O", 0.1076, 0.4013, 0.7953], ["O", 0.8619, 0.8613, 0.9887], ["O", 0.652, 0.417, 0.9337], ["Y", 0.9714, 0.1074, 0.5305], ["Y", 0.4958, 0.9813, 0.9239], ["Y", 0.0688, 0.9905, 0.9123], ["Lu", 0.1191, 0.7567, 0.7427], ["O", 0.6892, 0.3723, 0.5287], ["Lu", 0.6895, 0.9222, 0.5359], ["O", 0.1702, 0.1571, 0.7719], ["O", 0.4187, 0.5763, 0.5059], ["Lu", 0.7847, 0.4635, 0.8767], ["O", 0.3551, 0.3317, 0.698], ["O", 0.2836, 0.0165, 0.9431], ["Y", 0.6032, 0.1996, 0.5504], ["O", 0.3512, 0.6163, 0.8806], ["Lu", 0.8111, 0.687, 0.6049], ["Y", 0.6933, 0.6857, 0.7134], ["O", 0.8743, 0.1742, 0.7542], ["Y", 0.6241, 0.5649, 0.5303], ["O", 0.6316, 0.5739, 0.6009], ["Lu", 0.0158, 0.7364, 0.8631], ["O", 0.0134, 0.3009, 0.5481], ["O", 0.0892, 0.5656, 0.8828], ["Y", 0.2576, 0.7343, 0.9255], ["Lu", 0.9938, 0.9241, 0.6284], ["O", 0.3776, 0.3907, 0.9693], ["Y", 0.9505, 0.7534, 0.51], ["O", 0.1268, 0.3024, 0.949], ["Y", 0.7129, 0.2221, 0.9354], ["Y", 0.1646, 0.3396, 0.7268], ["O", 0.3871, 0.5742, 0.6372], ["Y", 0.1805, 0.0336, 0.7132], ["O", 0.1838, 0.9378, 0.6511], ["O", 0.4795, 0.7584, 0.6883], ["O", 0.1736, 0.8674, 0.8691], ["O", 0.1257, 0.1534, 0.4666], ["Lu", 0.4932, 0.2131, 0.7209], ["O", 0.5662, 0.7652, 0.5486], ["O", 0.1446, 0.1411, 0.8675], ["Y", 0.6663, 0.7238, 0.8296], ["Lu", 0.2208, 0.5109, 0.5077], ["O", 0.848, 0.6384, 0.847], ["Lu", 0.8914, 0.2113, 0.6847], ["O", 0.775, 0.1045, 0.5424], ["O", 0.8756, 0.8535, 0.5684], ["O", 0.421, 0.815, 0.9584], ["O", 0.856, 0.0278, 0.6643], ["O", 0.1923, 0.647, 0.6931], ["Lu", 0.5125, 0.7231, 0.6186], ["O", 0.544, 0.717, 0.7741], ["O", 0.3764, 0.8719, 0.4655], ["Y", 0.4783, 0.8965, 0.742], ["O", 0.561, 0.042, 0.4965], ["Lu", 0.3844, 0.5917, 0.7045], ["O", 0.5708, 0.5123, 0.7077], ["O", 0.0724, 0.7944, 0.9457], ["O", 0.0987, 0.6715, 0.8041], ["O", 0.0271, 0.9226, 0.7293], ["O", 0.9473, 0.4018, 0.7266], ["Y", 0.2533, 0.015, 0.8207], ["Lu", 0.8825, 0.4179, 0.5231], ["Y", 0.348, 0.0173, 0.6188], ["O", 0.8326, 0.6001, 0.5427], ["O", 0.2285, 0.5072, 0.5733], ["O", 0.9425, 0.67, 0.7313], ["O", 0.4525, 0.087, 0.7768], ["Lu", 0.0131, 0.2195, 0.8135], ["O", 0.7709, 0.8036, 0.4857], ["Lu", 0.776, 0.9935, 0.8583], ["O", 0.6691, 0.1587, 0.871], ["Y", 0.4747, 0.4829, 0.9059], ["O", 0.6962, 0.0169, 0.9522], ["O", 0.8598, 0.365, 0.8215], ["Y", 0.2854, 0.2154, 0.9131], ["Y", 0.3508, 0.3757, 0.6238], ["O", 0.7365, 0.5496, 0.7703], ["O", 0.6184, 0.5984, 0.4588], ["O", 0.6809, 0.247, 0.6958], ["Y", 0.6777, 0.4165, 0.6457], ["O", 0.5392, 0.3103, 0.6081], ["O", 0.8782, 0.3289, 0.9197], ["Y", 0.7669, 0.7786, 0.9349], ["O", 0.6766, 0.9111, 0.7213], ["O", 0.3329, 0.7988, 0.5899], ["Lu", 0.0808, 0.2687, 0.6121], ["O", 0.5536, 0.0202, 0.5932], ["Y", 0.8519, 0.9767, 0.7548], ["Lu", 0.3832, 0.7671, 0.5237], ["O", 0.272, 0.1985, 0.6059], ["O", 0.7424, 0.8892, 0.805], ["O", 0.5682, 0.3169, 0.7781], ["O", 0.1466, 0.4264, 0.6533], ["O", 0.8412, 0.582, 0.9365], ["O", 0.079, 0.0718, 0.9807], ["O", 0.0341, 0.0792, 0.5928], ["Y", 0.6587, 0.9939, 0.6562], ["O", 0.3439, 0.5256, 0.7706], ["O", 0.0094, 0.7019, 0.6246], ["O", 0.4998, 0.1851, 0.9465]]}, "structure_after_r2scan": {"lattice_angstrom": [[10.9, 0.0, 0.0], [0.0, 10.9, 0.0], [0.0, 0.0, 31.146]], "sites_fractional": [["Ga", 0.0455, 0.0322, 0.442], ["Ga", 0.2489, 0.2537, 0.4362], ["Ga", 0.9836, 0.4806, 0.4334], ["Ga", 0.2575, 0.7749, 0.4379], ["Ga", 0.4944, 0.9893, 0.4481], ["Ga", 0.7677, 0.2767, 0.4225], ["Ga", 0.466, 0.5098, 0.4473], ["Ga", 0.7122, 0.7253, 0.439], ["P", 0.123, 0.3742, 0.391], ["P", 0.3829, 0.123, 0.3983], ["P", 0.1254, 0.8845, 0.3941], ["P", 0.3651, 0.6292, 0.3952], ["P", 0.6047, 0.3813, 0.3962], ["P", 0.8795, 0.1165, 0.396], ["P", 0.6172, 0.8752, 0.3969], ["P", 0.8709, 0.6296, 0.3961], ["Ga", 0.9976, 0.247, 0.3493], ["Ga", 0.2569, 0.004, 0.3511], ["Ga", 0.9993, 0.7514, 0.3511], ["Ga", 0.2485, 0.5014, 0.3497], ["Ga", 0.499, 0.2465, 0.3509], ["Ga", 0.7476, 0.9953, 0.3517], ["Ga", 0.4975, 0.7503, 0.3513], ["Ga", 0.7456, 0.5004, 0.3514], ["P", 0.125, 0.125, 0.3062], ["P", 0.375, 0.375, 0.3062], ["P", 0.125, 0.625, 0.3062], ["P", 0.375, 0.875, 0.3062], ["P", 0.625, 0.125, 0.3062], ["P", 0.875, 0.375, 0.3062], ["P", 0.625, 0.625, 0.3062], ["P", 0.875, 0.875, 0.3062], ["Ga", 0.0, 0.0, 0.2625], ["Ga", 0.25, 0.25, 0.2625], ["Ga", 0.0, 0.5, 0.2625], ["Ga", 0.25, 0.75, 0.2625], ["Ga", 0.5, 0.0, 0.2625], ["Ga", 0.75, 0.25, 0.2625], ["Ga", 0.5, 0.5, 0.2625], ["Ga", 0.75, 0.75, 0.2625], ["P", 0.125, 0.375, 0.2187], ["P", 0.375, 0.125, 0.2187], ["P", 0.125, 0.875, 0.2187], ["P", 0.375, 0.625, 0.2187], ["P", 0.625, 0.375, 0.2187], ["P", 0.875, 0.125, 0.2187], ["P", 0.625, 0.875, 0.2187], ["P", 0.875, 0.625, 0.2187], ["Ga", 0.0, 0.25, 0.175], ["Ga", 0.25, 0.0, 0.175], ["Ga", 0.0, 0.75, 0.175], ["Ga", 0.25, 0.5, 0.175], ["Ga", 0.5, 0.25, 0.175], ["Ga", 0.75, 0.0, 0.175], ["Ga", 0.5, 0.75, 0.175], ["Ga", 0.75, 0.5, 0.175], ["P", 0.125, 0.125, 0.1312], ["P", 0.375, 0.375, 0.1312], ["P", 0.125, 0.625, 0.1312], ["P", 0.375, 0.875, 0.1312], ["P", 0.625, 0.125, 0.1312], ["P", 0.875, 0.375, 0.1312], ["P", 0.625, 0.625, 0.1312], ["P", 0.875, 0.875, 0.1312], ["Ga", 0.0001, 0.0021, 0.0855], ["Ga", 0.2452, 0.2523, 0.0872], ["Ga", 0.0001, 0.4978, 0.0852], ["Ga", 0.2544, 0.7469, 0.0876], ["Ga", 0.4968, 0.0008, 0.087], ["Ga", 0.7537, 0.2486, 0.0853], ["Ga", 0.51, 0.4929, 0.0873], ["Ga", 0.7572, 0.7427, 0.0859], ["P", 0.1245, 0.3735, 0.0395], ["P", 0.3652, 0.1265, 0.0422], ["P", 0.1347, 0.8742, 0.0422], ["P", 0.3851, 0.6197, 0.0463], ["P", 0.6353, 0.3749, 0.037], ["P", 0.8838, 0.1359, 0.0398], ["P", 0.6243, 0.872, 0.0453], ["P", 0.8771, 0.6136, 0.0374], ["Ga", 0.0257, 0.25, 0.9806], ["Ga", 0.223, 0.0212, 0.9959], ["Ga", 0.0029, 0.7612, 0.9992], ["Ga", 0.2831, 0.4796, 0.0023], ["Ga", 0.4806, 0.2634, 0.0008], ["Ga", 0.7699, 0.9839, 0.0068], ["Ga", 0.515, 0.7325, 0.0019], ["Ga", 0.7321, 0.512, 0.9794], ["O", 0.0295, 0.5239, 0.4889], ["O", 0.8848, 0.3546, 0.6404], ["O", 0.3983, 0.3519, 0.8704], ["O", 0.6415, 0.8533, 0.8846], ["O", 0.4527, 0.0454, 0.6845], ["Y", 0.7715, 0.3308, 0.7657], ["Y", 0.9831, 0.535, 0.6769], ["Y", 0.5162, 0.2078, 0.8371], ["O", 0.9958, 0.9463, 0.4894], ["O", 0.3328, 0.3812, 0.4649], ["O", 0.9029, 0.8761, 0.8936], ["O", 0.6122, 0.5388, 0.8542], ["Lu", 0.5449, 0.5119, 0.7863], ["Y", 0.053, 0.5055, 0.9416], ["O", 0.4167, 0.0624, 0.8686], ["Y", 0.2424, 0.5272, 0.8311], ["O", 0.8697, 0.3659, 0.4558], ["Lu", 0.2117, 0.6423, 0.6214], ["O", 0.7952, 0.5911, 0.6639], ["O", 0.0927, 0.1925, 0.685], ["O", 0.1995, 0.7072, 0.4906], ["O", 0.2388, 0.579, 0.958], ["O", 0.6888, 0.83, 0.6181], ["Y", 0.9547, 0.5381, 0.79], ["O", 0.6176, 0.6385, 0.966], ["O", 0.9543, 0.071, 0.8459], ["O", 0.2786, 0.8912, 0.7594], ["O", 0.1211, 0.4037, 0.7931], ["O", 0.8691, 0.8582, 0.9872], ["O", 0.6625, 0.4113, 0.9307], ["Y", 0.9519, 0.0721, 0.5434], ["Y", 0.5052, 0.9807, 0.9256], ["Y", 0.0675, 0.0133, 0.902], ["Lu", 0.1254, 0.7551, 0.7428], ["O", 0.6918, 0.3639, 0.5292], ["Lu", 0.6802, 0.9081, 0.5422], ["O", 0.1806, 0.1539, 0.772], ["O", 0.4204, 0.5719, 0.5053], ["Lu", 0.7898, 0.4724, 0.878], ["O", 0.3626, 0.3281, 0.6987], ["O", 0.2869, 0.0038, 0.9409], ["Y", 0.5999, 0.1943, 0.5525], ["O", 0.3566, 0.6322, 0.8788], ["Lu", 0.8204, 0.6892, 0.6033], ["Y", 0.7119, 0.6732, 0.72], ["O", 0.8833, 0.1612, 0.7592], ["Y", 0.6279, 0.5599, 0.53], ["O", 0.6361, 0.5733, 0.6012], ["Lu", 0.0224, 0.7322, 0.8673], ["O", 0.994, 0.2715, 0.5516], ["O", 0.0776, 0.5431, 0.8765], ["Y", 0.2703, 0.7556, 0.9251], ["Lu", 0.0095, 0.9142, 0.641], ["O", 0.394, 0.3838, 0.9702], ["Y", 0.9536, 0.753, 0.5082], ["O", 0.148, 0.3256, 0.9431], ["Y", 0.7164, 0.2171, 0.9398], ["Y", 0.1744, 0.3431, 0.726], ["O", 0.391, 0.5681, 0.6384], ["Y", 0.1981, 0.0354, 0.7141], ["O", 0.2, 0.9259, 0.6554], ["O", 0.4819, 0.76, 0.6859], ["O", 0.1746, 0.872, 0.8686], ["O", 0.1398, 0.1539, 0.4647], ["Lu", 0.5019, 0.2131, 0.7233], ["O", 0.5571, 0.7549, 0.5465], ["O", 0.1754, 0.1536, 0.864], ["Y", 0.6777, 0.7325, 0.8297], ["Lu", 0.2248, 0.5067, 0.5064], ["O", 0.8528, 0.6431, 0.8471], ["Lu", 0.8973, 0.2168, 0.6886], ["O", 0.76, 0.0863, 0.5618], ["O", 0.8975, 0.8525, 0.5662], ["O", 0.4389, 0.812, 0.9573], ["O", 0.8547, 0.03, 0.6696], ["O", 0.1958, 0.6342, 0.6966], ["Lu", 0.5135, 0.721, 0.6169], ["O", 0.5574, 0.7179, 0.7734], ["O", 0.3779, 0.8723, 0.4662], ["Y", 0.4867, 0.8939, 0.7391], ["O", 0.5713, 0.0376, 0.4983], ["Lu", 0.3955, 0.5929, 0.7059], ["O", 0.58, 0.5122, 0.71], ["O", 0.0619, 0.7361, 0.9425], ["O", 0.1069, 0.675, 0.805], ["O", 0.0341, 0.9183, 0.72], ["O", 0.9484, 0.396, 0.7294], ["Y", 0.2757, 0.0171, 0.8203], ["Lu", 0.8862, 0.4068, 0.5235], ["Y", 0.3431, 0.0148, 0.6173], ["O", 0.838, 0.5939, 0.5434], ["O", 0.2269, 0.5016, 0.5728], ["O", 0.9406, 0.6696, 0.7337], ["O", 0.4611, 0.0852, 0.7782], ["Lu", 0.0344, 0.2245, 0.8152], ["O", 0.7674, 0.7977, 0.489], ["Lu", 0.783, 0.997, 0.8589], ["O", 0.6823, 0.1665, 0.8727], ["Y", 0.4794, 0.5019, 0.9114], ["O", 0.7064, 0.0101, 0.9508], ["O", 0.8761, 0.3648, 0.8266], ["Y", 0.2996, 0.2231, 0.9164], ["Y", 0.3562, 0.3708, 0.6258], ["O", 0.7461, 0.539, 0.7738], ["O", 0.6216, 0.5932, 0.4588], ["O", 0.6894, 0.2487, 0.6999], ["Y", 0.6805, 0.4202, 0.6484], ["O", 0.545, 0.3068, 0.6113], ["O", 0.8985, 0.3106, 0.9439], ["Y", 0.7705, 0.7775, 0.9348], ["O", 0.6816, 0.8968, 0.7145], ["O", 0.3293, 0.7878, 0.5898], ["Lu", 0.0849, 0.2613, 0.6129], ["O", 0.5308, 0.0176, 0.5923], ["Y", 0.8519, 0.9681, 0.7436], ["Lu", 0.3764, 0.7605, 0.5231], ["O", 0.274, 0.1991, 0.6051], ["O", 0.768, 0.8949, 0.8023], ["O", 0.575, 0.3165, 0.7811], ["O", 0.1495, 0.4233, 0.6537], ["O", 0.846, 0.5775, 0.9357], ["O", 0.0814, 0.0912, 0.9698], ["O", 0.046, 0.0651, 0.602], ["Y", 0.6591, 0.0004, 0.6507], ["O", 0.3561, 0.5276, 0.7722], ["O", 0.0144, 0.7022, 0.6292], ["O", 0.5086, 0.1769, 0.9495]]}, "definitions": "The barrier for holes is the channel's valence edge less the insulator's, and that for electrons is the insulator's conduction edge less the channel's. By our own rule, the glass's valence edge passes over one filled level for every 20 anions, which in oxides usually puts it 0.2 to 0.7 eV under the highest, and with nitrogen can put it further. Its conduction edge passes over up to as many empty levels that are spread over fewer than ten atoms.", "run_times": ["r²SCAN and HSE06 on the channel's crystal in our DFT code (8 atoms): 15 s on 16 vCPUs (AMD EPYC).", "melt, quench and vibrations of the glass with PET-MAD, 6 runs (100 atoms): 1,882 to 2,860 s each on 4 vCPUs (AMD EPYC).", "r²SCAN relaxation of the glass in our DFT code, 6 runs (100 atoms): 301 to 1,227 s each on 16 vCPUs (AMD EPYC, Intel Xeon).", "levels of the glass in our DFT code, once with HSE06 and twice with dielectric-dependent PBE0, 6 runs (100 atoms): 494 to 802 s each on 16 vCPUs (AMD EPYC, Intel Xeon).", "melt and quench of the insulator on the channel with PET-MAD, 10 runs (215 atoms): 1,007 to 3,226 s each on 16 vCPUs (AMD EPYC).", "r²SCAN relaxation of the stack in our DFT code, 10 runs (215 atoms): 233 to 725 s each on 16 vCPUs (AMD EPYC, Intel Xeon)."]}